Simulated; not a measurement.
{"material": "P6₃/mmc Cr₂AlC(0001) on R-3m Bi₄Se₃(0001)", "family": "joints between two conductors", "design": {"substrate": "Bi4Se3", "film": "Cr2AlC", "fit": 1}, "method": "One abrupt interface between two stoichiometric slabs in vacuum, at 0 K, with the film strained to the substrate. Indices are on the axes of each space group's standard setting. Each crystal was relaxed beforehand in r²SCAN+rVV10 in VASP. The learned potential PET-MAD ranked its faces and endings, and with D3 chose the arrangement, and but for magnetic metals and some other magnets set the film's thinning and inner displacements and each slab's far face, which DFT holds as they are. r²SCAN+rVV10 in our DFT code (PAW, 480 eV, dipole correction) relaxed up to 6 Å on each side of the interface, and the same atoms of each slab alone, for up to three pairs of endings. The values are those of the pair with the highest work of separation less the cost of its two cuts, which is the potential's less what the bare slabs gain in DFT.", "check_against_measurements": {"summary": "The works were compared with published values for 30 pairs. The 6 pairs of solid elements, whose values rest on estimated surface energies, were 0.27 J/m² off (root mean square), but the 24 of a metal on a carbide, nitride or boride, mostly measured as liquid drops and then raised by 28% (the median by which the solid metals' calculated surface energies exceed their liquids' measured surface tensions), were 1.3 J/m² too high on average, and their differences hardly beat predicting none (1.15 against 1.26 J/m²). The work functions of 41 faces, nearly all of elements, were 0.31 eV off, and 0.11 eV too low on average. Works between other compounds, and the distance, are unchecked. About a fifth of the library was added after this comparison: most of its magnets, ordered alloys and semimetals, every crystal of over 24 atoms, and those with Pr, Nd or a noble gas.", "properties": {"work of separation": {"bar": "missed, with an error in a change of 1.18 J/m², against a bar of 0.45 and 1.44 for predicting no change", "least_change_taken_as_resolved": "1.45 J/m²"}, "contact potential": {"bar": "missed, with an error in a change of 0.41 eV, against a bar of 0.30 and 0.82 for predicting no change", "least_change_taken_as_resolved": "0.45 eV"}}}, "warnings": ["Cr₂AlC is taken to have no magnetic order, and so has no spin here, whether or not r²SCAN would give it a moment.", "Nothing tests how far the two crystals would react in time, or whether this interface could be grown. Other faces, endings or oxygen contents can give very different values."], "caution": "Some of these results are doubtful; see the notes after them.", "substrate": {"formula": "Bi4Se3", "space_group": "R-3m", "lattice_lengths_A": [4.275, 4.275, 40.73], "face": "(0001)", "cells_in_the_ending": 1, "outer_planes_before_relaxing": "Se, Bi at 1.5 Å", "on_the_relaxed_bare_face": "each element's outermost atom lies at a depth of 0.0 Å for Se and 1.5 Å for Bi", "bare_work_function_eV": 4.96}, "film": {"formula": "Cr2AlC", "space_group": "P6_3/mmc", "lattice_lengths_A": [2.824, 2.824, 12.603], "face": "(0001)", "cells_in_the_ending": 1, "outer_planes_before_relaxing": "Cr, C at 1.1 Å, Cr at 2.1 Å", "on_the_relaxed_bare_face": "each element's outermost atom lies at a depth of 0.0 Å for Cr, 1.0 Å for C and 4.2 Å for Al", "note": "The lattice lengths are the unstrained crystal's, and the bare levels the strained film's.", "bare_work_function_eV": 4.75}, "fit": "7 cells of Cr₂AlC(0001) on 3 of Bi₄Se₃(0001), with [1-540] along [10-10], in 47.5 Å² and 77 atoms; the film is strained by −0.9% and −0.9% in the plane and +0.4% along its normal", "values": {"work_of_separation_J_per_m2": 2.66, "shortest_distance_across_A": 2.38, "contact_potential_eV": -0.21}, "standard_errors": {}, "definitions": {"work_of_separation_J_per_m2": "The energy to part the interface into two relaxed slabs, with the film still strained.", "shortest_distance_across_A": "The shortest distance between an atom of the substrate and one of the film.", "contact_potential_eV": "The film's work function less the substrate's, on the bare faces that join."}, "search": ["the learned potential PET-MAD, with D3's dispersion, relaxed 64 placings of 4 pairs of endings, and has a work of separation of 2.50 J/m² for this one", "Bi₄Se₃ ends, before relaxing and in one cell of its face, in Se, Bi at 1.5 Å", "Cr₂AlC ends, before relaxing and in one cell of its face, in Cr, C at 1.1 Å, Cr at 2.1 Å"], "other_endings": ["in the same DFT with Bi₄Se₃ ending in Bi, Bi at 1.7 Å, which ranks 0.97 J/m² behind: contact potential +0.33 eV and work of separation 1.69 J/m², with a bare work function of 4.42 eV for Bi₄Se₃ and Cr–Bi nearest across (its joined cell's furthest atom, of Bi, moved 0.25 Å)", "in the same DFT with Cr₂AlC ending in Al, Cr at 2.1 Å, which ranks 1.21 J/m² behind: contact potential −0.48 eV and work of separation 1.40 J/m², with a bare work function of 4.48 eV for Cr₂AlC and Al–Se nearest across (its joined cell's furthest atom, of Se, moved 2.83 Å; less sure, for a rearranged joined cell, the start of a reaction or of mixing and a slab that may have changed form)"], "bonding": "shortest distance across 2.38 Å (Cr–Se, the film's atom first); contacts within 1.17 times their covalent radii and 0.7 Å of both atoms' shortest: Cr–Se 14.7 per nm² at 2.38–2.82 Å, Cr–Bi 6.3 per nm² at 2.72–2.76 Å", "structure": {"cell_A": [[0.0, 7.404, 0.0], [-6.412, -3.702, 0.0], [0.0, 0.0, 38.4]], "symbols": "Bi Bi Se Bi Se Bi Se Bi Bi Se Bi Se Bi Se Bi Bi Se Bi Se Bi Se Al Cr C Cr Al Cr C Cr Al Cr C Cr Al Cr C Cr Al Cr C Cr Al Cr C Cr Al Cr C Cr Al Cr C Cr Al Cr C Cr Al Cr C Cr Al Cr C Cr Al Cr C Cr Al Cr C Cr Al Cr C Cr", "substrate_atoms": 21, "positions_from_the_learned_potential_A": [[-2.14, 1.23, 7.21], [-6.41, 3.7, 8.96], [-4.27, 2.47, 11.56], [-2.14, 1.23, 13.06], [-4.28, -0.01, 14.87], [-4.34, 2.46, 16.6], [-2.85, 0.9, 18.59], [-4.27, 4.94, 7.21], [-2.14, 3.7, 8.96], [-6.41, -1.23, 11.56], [-4.27, 4.94, 13.06], [-6.39, 3.68, 14.9], [-6.32, -1.49, 18.23], [-3.56, 4.5, 18.48], [-6.41, 1.23, 7.21], [-4.27, 0.0, 8.96], [-2.14, -1.23, 11.56], [-6.41, 1.23, 13.06], [-2.13, 3.76, 14.92], [-2.19, -1.25, 16.49], [-0.05, 5.43, 18.43], [-0.77, 4.84, 31.19], [-2.3, 4.31, 29.01], [-1.99, 5.9, 27.94], [-0.77, 4.84, 26.85], [-2.3, 4.31, 24.75], [-0.77, 4.83, 22.65], [-1.99, 5.9, 21.56], [-2.34, 4.32, 20.52], [-2.61, 2.73, 31.19], [-4.13, 2.19, 29.01], [-3.82, 3.78, 27.94], [-2.6, 2.72, 26.85], [-4.13, 2.2, 24.74], [-2.58, 2.74, 22.65], [-3.82, 3.77, 21.58], [-4.08, 2.15, 20.5], [-6.27, -1.5, 31.19], [-1.38, 1.66, 29.01], [-1.08, 3.25, 27.94], [-6.27, -1.51, 26.85], [-1.38, 1.67, 24.75], [-6.26, -1.5, 22.62], [-1.06, 3.26, 21.53], [-1.39, 1.66, 20.47], [-4.44, 0.61, 31.19], [-5.96, 0.08, 29.01], [-5.66, 1.67, 27.94], [-4.43, 0.61, 26.85], [-5.96, 0.08, 24.75], [-4.46, 0.6, 22.65], [-5.65, 1.67, 21.58], [-6.0, 0.1, 20.44], [-1.69, 0.08, 31.19], [-3.21, -0.45, 29.01], [-2.91, 1.14, 27.94], [-1.69, 0.08, 26.85], [-3.21, -0.45, 24.75], [-1.66, 0.08, 22.65], [-2.9, 1.13, 21.63], [-3.21, -0.41, 20.54], [-5.35, 3.26, 31.19], [-0.46, 6.42, 29.01], [-0.16, 0.61, 27.94], [-5.35, 3.25, 26.85], [-0.46, 6.43, 24.75], [-5.35, 3.27, 22.64], [-0.15, 0.62, 21.52], [-0.44, 6.39, 20.53], [-3.52, -2.03, 31.19], [-5.04, -2.57, 29.01], [-4.74, -0.98, 27.94], [-3.52, 5.37, 26.85], [-5.05, -2.56, 24.75], [-3.53, -2.03, 22.65], [-4.76, -0.96, 21.53], [-5.02, -2.53, 20.47]], "relaxed_positions_A": [[-2.14, 1.23, 7.21], [-6.41, 3.7, 8.96], [-4.27, 2.47, 11.56], [-2.14, 1.23, 13.06], [-4.27, -0.04, 14.91], [-4.3, 2.41, 16.69], [-2.73, 0.82, 18.51], [-4.27, 4.94, 7.21], [-2.14, 3.7, 8.96], [-6.41, -1.23, 11.56], [-4.27, 4.94, 13.06], [-6.37, 3.69, 14.93], [-6.35, -1.44, 18.24], [-3.59, 4.53, 18.45], [-6.41, 1.23, 7.21], [-4.27, 0.0, 8.96], [-2.14, -1.23, 11.56], [-6.41, 1.23, 13.06], [-2.13, 3.69, 14.91], [-2.14, -1.27, 16.38], [-0.03, 5.41, 18.42], [-0.81, 4.91, 31.12], [-2.34, 4.38, 28.93], [-2.03, 5.96, 27.87], [-0.81, 4.91, 26.78], [-2.34, 4.38, 24.69], [-0.81, 4.9, 22.6], [-2.03, 5.97, 21.51], [-2.37, 4.38, 20.5], [-2.64, 2.79, 31.12], [-4.17, 2.26, 28.93], [-3.86, 3.85, 27.87], [-2.64, 2.79, 26.78], [-4.17, 2.27, 24.69], [-2.62, 2.79, 22.61], [-3.85, 3.84, 21.55], [-4.15, 2.25, 20.49], [-6.31, -1.44, 31.12], [-1.42, 1.73, 28.93], [-1.11, 3.32, 27.87], [-6.3, -1.44, 26.78], [-1.41, 1.73, 24.69], [-6.3, -1.44, 22.58], [-1.11, 3.32, 21.48], [-1.44, 1.71, 20.44], [-4.48, 0.68, 31.12], [-6.0, 0.15, 28.93], [-5.69, 1.73, 27.87], [-4.47, 0.67, 26.78], [-6.0, 0.14, 24.69], [-4.5, 0.66, 22.61], [-5.69, 1.76, 21.54], [-6.02, 0.19, 20.42], [-1.73, 0.15, 31.12], [-3.25, -0.38, 28.93], [-2.95, 1.2, 27.87], [-1.72, 0.15, 26.78], [-3.25, -0.38, 24.69], [-1.71, 0.15, 22.61], [-2.96, 1.2, 21.58], [-3.24, -0.34, 20.52], [-5.39, 3.32, 31.12], [-0.5, 6.49, 28.93], [-0.2, 0.68, 27.87], [-5.39, 3.32, 26.78], [-0.5, 6.49, 24.69], [-5.39, 3.35, 22.6], [-0.19, 0.69, 21.49], [-0.48, 6.47, 20.5], [-3.56, -1.97, 31.12], [-5.08, -2.5, 28.93], [-4.78, -0.91, 27.87], [-3.56, 5.43, 26.78], [-5.09, -2.49, 24.69], [-3.56, -1.96, 22.6], [-4.79, -0.91, 21.49], [-5.05, -2.49, 20.43]], "largest_force_eV_per_A": 0.068}, "notes_on_the_results": {"warnings": ["Bi₄Se₃ has few states at its Fermi level, which its faces, strain or doping can therefore move, and it's calculated without spin–orbit coupling.", "The joined cell has rearranged, moving an atom of Bi in Bi₄Se₃ by 1.5 Å, and another search could end elsewhere.", "The crystals have begun to react or mix, and the values include that. These atoms have lost at least half of their shortest bonds to their own crystal, and are bonded to the other: 1 Bi of Bi₄Se₃ (from Se to Cr)."]}, "run_times": ["structure search with the learned potential PET-MAD and D3 (77 atoms): 122 s on 16 vCPUs (Intel Xeon).", "r²SCAN+rVV10 relaxation of a slab in our DFT code, 7 runs (21 to 77 atoms): 29 to 467 s each on 16 vCPUs (AMD EPYC, Intel Xeon).", "r²SCAN+rVV10 single point of a slab in our DFT code, 3 runs (77 atoms): 191 to 298 s each on 60 vCPUs (AMD EPYC, Intel Xeon).", "r²SCAN+rVV10 single point of a slab in our DFT code, 4 runs (21 to 56 atoms): 32 to 237 s each on 16 vCPUs (AMD EPYC, Intel Xeon)."]}